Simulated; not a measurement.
{"film": "amorphous silicon oxycarbide with 9% C and no H", "gas": "HCl", "bond": "Si–O", "reaction": "Si–O + HCl → Si–Cl + H–O", "method": "Plane-wave PAW DFT in VASP 6.6.1, at Γ, in fixed periodic cells with one molecule and no spin. The learned potential PET-MAD, with D3(BJ), proposed paths from each bond's roomiest sides, chose the bonds that DFT repeats, and chose the optimiser's steps. r²SCAN+rVV10 converged every minimum and saddle on its own forces at 400 eV, and relaxed down both sides of each saddle. Vibrations, and the energies that an outcome or a doubt quotes, are also at those settings. The other energies are single points at those structures, at 600 eV and with harder PAW datasets for most non-metals, in r²SCAN+rVV10, r²SCAN, rev-vdW-DF2 and PBE0-D3(BJ), of which the last three may prefer other structures. The top and the products were also tried as a triplet and with opposed spins, in r²SCAN+rVV10.", "cells": "The film is modelled by 5 periodic cells, with no surface, which were chosen from 12 for a low energy and a wide gap. Each was built from chosen groups, with no dangling bond, by Wooten, Winer and Weaire's bond switching on our own rough springs, at a chosen 2.3 g/cm³, so its chemistry is assumed, and a deposited film has more defects. The learned potential PET-MAD-S 1.6 then relaxed each, with or without a brief anneal, and kept whichever of 50 or more local disturbances lowered it, and r²SCAN+rVV10 relaxed it to zero stress. This record uses 3 of them, with their atoms relaxed again in VASP.", "atoms_in_a_cell": {"Si": 42, "C": 10, "O": 64}, "check_against_measurements": "These reactions missed our check against the literature, which is thin, and covers only H₂O and H₂ at Si–O, Ge–O, Si–Si and Si–N. With zero-point energies, r²SCAN+rVV10's lowest energies of reaction were 0.5 to 1.6 eV under four measured enthalpies, in silica, a sodium silicate and amorphous silicon, with one sign right. That mean error of 1.1 eV, or 530% of their size, misses both our first mark of 35% and the looser 0.3 eV that replaced it. Looking afterwards, we found each measured value between our lowest and typical ones, so these quickly made cells' most strained bonds are probably weaker than those that such measurements see. Only two of three measured orders were right, as H₂ came out harder to free from silicon than from its nitride. Two barriers met their mark of 25% on average, which says little: H₂'s release from silicon was 36% too high, and SiO₂'s typical barrier for H₂O matched a value that a model only extrapolates from the growth of cracks.", "known_errors": "In 14 such reactions of small molecules, all four functionals put the top too low against CCSD(T), by 0.16 to 0.23 eV on average (12 to 18%). So their agreement doesn't bound the error, and a rate may be 10³ to 10⁴ times too high at 25 °C, though tunnelling would raise the true one. Their energies of reaction were 0.03 to 0.05 eV off (4 to 8%). At 26 bonds in films, none of them a sulphide or selenide, our second DFT code agreed in r²SCAN+rVV10 to about 0.01 eV (1 to 2%). So did a 2×2×2 mesh, but for In₂O₃ and silicon's Si–Si, where it was 0.05 to 0.08 eV higher (3 to 13%). The search can miss the molecule's lowest pose near a bond, which leaves a barrier too low. The rest is by the learned potential. In a cell twice as wide, tops moved by 0.05 eV on average (3%) and products by 0.08 eV (13%), mostly down. The choice of random bonds leaves a typical value unsure by about 0.2 eV (11% of a top, and 27% of an energy of reaction), and a lowest value depends on these cells' few most strained bonds. In eight cases of silicon's compounds with no metal, a search with twice the effort moved no lowest or median top or energy of reaction by over 0.07 eV (7% of their mean size).", "definitions": "The molecule H–Y splits across one of the film's bonds M–X, to give M–Y and X–H. Here M is Si, X is O, and Y is the molecule's Cl. Energies over the free gas include the strain of making room in a cell of fixed volume, which a surface would spare, and which can outweigh the bonds' own energies in a dense film or for a large molecule. The molecule reacts alone, inside the film. A second molecule, a surface, a charge or a radical can lower the barrier greatly. Other reactions, as where H goes to an atom that isn't bonded to M, weren't searched, and may be easier or end lower. These products too may lie lower once they have moved further apart. The top is the path's highest saddle, and the barrier counts from the lowest minimum found before it, which is usually the intact molecule near the bond or bound to M. Its way through the film to that minimum isn't included, and may be the slower step. The potential also proposed other forms of the molecule and of the products near the path's two ends, and the ways between those and the path weren't followed. The energy of reaction is that of the products' lowest form found. Where the film relaxed lower once the gas was taken away, energies count from that. Rates are for one bond, by harmonic transition-state theory, with no tunnelling or back reaction. Only the molecule, M, X and X's own H vibrate, none more softly than 60 cm⁻¹. A prefactor goes with the barrier as given, and so holds the zero-point term. The rate at 1 bar is the rate once there times the chance that a molecule is there, in equilibrium with an ideal gas, and free energies have each gas at 1 bar. The film needn't last at these temperatures.", "search": "The cells have 384 such bonds. The potential searched 24 at random, and 24 more whose tops or products were their cell's lowest in a quicker look at the rest. At the random ones it found a saddle at 17, products that didn't last at 4, other bonds reacting too or instead at 2 and the molecule splitting at another bond first at 1. Those counts aren't DFT's.", "summary_eV": {"the lowest top over the free gas": {"r²SCAN+rVV10": 0.11, "r²SCAN": 0.35, "rev-vdW-DF2": 0.11, "PBE0-D3(BJ)": 0.13}, "the barrier at the bond with the lowest top": {"r²SCAN+rVV10": 0.66, "r²SCAN": 0.65, "rev-vdW-DF2": 0.62, "PBE0-D3(BJ)": 0.67}, "the lowest energy of reaction": {"r²SCAN+rVV10": -1.05, "r²SCAN": -0.79, "rev-vdW-DF2": -0.71, "PBE0-D3(BJ)": -1.18}, "a typical top over the free gas": {"r²SCAN+rVV10": 1.66, "r²SCAN": 1.98, "rev-vdW-DF2": 1.72, "PBE0-D3(BJ)": 1.62, "note": "It's over 3 bonds. M and X stay bonded at 1 of them."}, "a typical barrier": {"r²SCAN+rVV10": 1.68, "r²SCAN": 1.71, "rev-vdW-DF2": 1.68, "PBE0-D3(BJ)": 1.63, "note": "It's over 3 bonds. M and X stay bonded at 1 of them."}, "a typical energy of reaction": {"r²SCAN+rVV10": 0.9, "r²SCAN": 1.19, "rev-vdW-DF2": 1.08, "PBE0-D3(BJ)": 0.77, "note": "It's over 3 bonds. M and X stay bonded at 1 of them."}}, "methods_agree_on": {"the sign of the lowest energy of reaction": true, "the sign of a typical energy of reaction": true, "the order of the bonds' tops": true, "the order of their energies of reaction": true}, "bonds": [{"cell": 1, "atoms_M_and_X": [1, 71], "chosen_for": "low products", "outcome": "The path has one saddle. The barrier counts from another minimum of the molecule's, which lies 0.08 eV under the path's start.", "over_the_free_gas_and_the_bare_film_eV": {"before the top": {"r²SCAN+rVV10": -0.49, "r²SCAN": -0.23, "rev-vdW-DF2": -0.47, "PBE0-D3(BJ)": -0.48}, "top": {"r²SCAN+rVV10": 0.22, "r²SCAN": 0.49, "rev-vdW-DF2": 0.27, "PBE0-D3(BJ)": 0.26}, "products": {"r²SCAN+rVV10": -1.05, "r²SCAN": -0.79, "rev-vdW-DF2": -0.71, "PBE0-D3(BJ)": -1.18}}, "barrier_eV": {"r²SCAN+rVV10": 0.71, "r²SCAN": 0.72, "rev-vdW-DF2": 0.75, "PBE0-D3(BJ)": 0.75}, "r²SCAN+rVV10": {"zero-point_energies_to_add_eV": {"before the top": 0.04, "top": 0.01, "products": 0.15}, "top's_imaginary_wavenumber_with_the_rest_of_the_film_held_per_cm": 221, "bare_film": {"M's_neighbours_Å": "O 1.64, O 1.64, O 1.68, C 1.89", "X's_neighbours_Å": "Si 1.68, Si 1.70", "angles_at_X_from_M_degrees": [125], "distances_Å": {"M–X": 1.68}, "Bader_charges": {"M": 3.14, "X": -1.61}, "gap_at_Γ_eV": {"r²SCAN+rVV10": 5.45, "PBE0-D3(BJ)": 7.16}}, "before the top": {"distances_Å": {"M–X": 1.68, "M–Y": 4.94, "Y–H": 1.29, "X–H": 3.8}, "Bader_charges": {"M": 3.14, "X": -1.62, "Y": -0.35, "H": 0.35}, "Y's_neighbours_Å": "H 1.29", "gap_at_Γ_eV": {"r²SCAN+rVV10": 5.49, "PBE0-D3(BJ)": 7.21}}, "top": {"distances_Å": {"M–X": 1.87, "M–Y": 2.73, "Y–H": 1.6, "X–H": 1.15}, "Bader_charges": {"M": 3.07, "X": -1.54, "Y": -0.63, "H": 0.57}, "gap_at_Γ_eV": {"r²SCAN+rVV10": 5.02, "PBE0-D3(BJ)": 6.7}}, "products": {"distances_Å": {"M–X": 3.62, "M–Y": 2.06, "Y–H": 2.12, "X–H": 0.97}, "Bader_charges": {"M": 3.04, "X": -1.46, "Y": -0.73, "H": 0.64}, "Y's_neighbours_Å": "Si 2.06", "gap_at_Γ_eV": {"r²SCAN+rVV10": 5.58, "PBE0-D3(BJ)": 7.29}}, "atoms_about_M_at_the_top_Å": "Si(M) 0.00 0.00 0.00; O 0.31 -1.26 0.99; O -1.53 -0.26 -0.49; O(X) 1.70 0.43 -0.66; C -0.28 1.59 1.02; H(H) 1.59 -0.25 -1.58; Cl(Y) 0.64 -1.31 -2.31; Si -0.59 -1.75 2.26; O 2.39 0.62 1.70; Si 3.16 0.53 0.27; O 4.12 -0.70 -0.15", "rates": {"25 °C": {"log10_prefactor_per_s": 12.4, "log10_rate_once_there_per_s": 0.3, "log10_rate_at_1_bar_per_s": 0.3, "its_range_over_the_methods": [-3.0, 0.3], "free_energy_of_reaction_eV": -0.47}, "400 °C": {"log10_prefactor_per_s": 11.9, "log10_rate_once_there_per_s": 6.6, "log10_rate_at_1_bar_per_s": 3.7, "its_range_over_the_methods": [1.7, 3.7], "free_energy_of_reaction_eV": 0.09}, "900 °C": {"log10_prefactor_per_s": 11.7, "log10_rate_once_there_per_s": 8.7, "log10_rate_at_1_bar_per_s": 4.6, "its_range_over_the_methods": [3.4, 4.6], "free_energy_of_reaction_eV": 0.81}}}}, {"cell": 1, "atoms_M_and_X": [24, 71], "chosen_for": "a low top", "outcome": "The path has one saddle. The barrier counts from another minimum of the molecule's, which lies 0.07 eV under the path's start.", "over_the_free_gas_and_the_bare_film_eV": {"before the top": {"r²SCAN+rVV10": -0.49, "r²SCAN": -0.23, "rev-vdW-DF2": -0.47, "PBE0-D3(BJ)": -0.49}, "top": {"r²SCAN+rVV10": 0.3, "r²SCAN": 0.57, "rev-vdW-DF2": 0.37, "PBE0-D3(BJ)": 0.31}, "products": {"r²SCAN+rVV10": -1.0, "r²SCAN": -0.73, "rev-vdW-DF2": -0.64, "PBE0-D3(BJ)": -1.14}}, "barrier_eV": {"r²SCAN+rVV10": 0.79, "r²SCAN": 0.8, "rev-vdW-DF2": 0.85, "PBE0-D3(BJ)": 0.79}, "r²SCAN+rVV10": {"zero-point_energies_to_add_eV": {"before the top": 0.04, "top": 0.04, "products": 0.16}, "top's_imaginary_wavenumber_with_the_rest_of_the_film_held_per_cm": 48, "bare_film": {"M's_neighbours_Å": "O 1.64, O 1.65, O 1.70, C 1.94", "X's_neighbours_Å": "Si 1.68, Si 1.70", "angles_at_X_from_M_degrees": [125], "distances_Å": {"M–X": 1.7}, "Bader_charges": {"M": 3.09, "X": -1.61}, "gap_at_Γ_eV": {"r²SCAN+rVV10": 5.45, "PBE0-D3(BJ)": 7.16}}, "before the top": {"distances_Å": {"M–X": 1.69, "M–Y": 3.99, "Y–H": 1.29, "X–H": 3.83}, "Bader_charges": {"M": 3.1, "X": -1.62, "Y": -0.35, "H": 0.35}, "Y's_neighbours_Å": "H 1.29", "gap_at_Γ_eV": {"r²SCAN+rVV10": 5.49, "PBE0-D3(BJ)": 7.21}}, "top": {"distances_Å": {"M–X": 1.89, "M–Y": 2.68, "Y–H": 1.67, "X–H": 1.09}, "Bader_charges": {"M": 3.0, "X": -1.55, "Y": -0.64, "H": 0.62}, "gap_at_Γ_eV": {"r²SCAN+rVV10": 4.89, "PBE0-D3(BJ)": 6.59}}, "products": {"distances_Å": {"M–X": 3.41, "M–Y": 2.05, "Y–H": 2.49, "X–H": 0.97}, "Bader_charges": {"M": 3.07, "X": -1.47, "Y": -0.75, "H": 0.67}, "Y's_neighbours_Å": "Si 2.05", "gap_at_Γ_eV": {"r²SCAN+rVV10": 5.69, "PBE0-D3(BJ)": 7.42}}, "atoms_about_M_at_the_top_Å": "Si(M) 0.00 0.00 0.00; O 1.03 -1.26 -0.16; O -0.78 0.10 1.47; O(X) -1.71 -0.30 -0.74; C 1.16 1.52 0.23; H(H) -1.43 -0.26 -1.78; Cl(Y) -0.05 0.06 -2.67; Si -1.83 1.27 1.96; Si -3.20 -0.49 0.09; O -2.90 -1.77 1.04; C -3.46 1.10 1.03; O 1.80 2.41 -2.62; O -4.54 -0.85 -0.70; O -3.05 1.10 -3.76", "rates": {"25 °C": {"log10_prefactor_per_s": 11.6, "log10_rate_once_there_per_s": -1.7, "log10_rate_at_1_bar_per_s": -1.8, "its_range_over_the_methods": [-5.2, -1.8], "free_energy_of_reaction_eV": -0.41}, "400 °C": {"log10_prefactor_per_s": 11.4, "log10_rate_once_there_per_s": 5.5, "log10_rate_at_1_bar_per_s": 2.6, "its_range_over_the_methods": [0.5, 2.6], "free_energy_of_reaction_eV": 0.17}, "900 °C": {"log10_prefactor_per_s": 11.3, "log10_rate_once_there_per_s": 7.9, "log10_rate_at_1_bar_per_s": 3.8, "its_range_over_the_methods": [2.6, 3.8], "free_energy_of_reaction_eV": 0.9}}}}, {"cell": 1, "atoms_M_and_X": [25, 83], "chosen_for": "being typical", "outcome": "The path has one saddle. With the rest of the film held, the reacting atoms have no unstable vibration at the top, so their softest stands in for it, and any rate is rougher. M and X stay bonded in the products.", "over_the_free_gas_and_the_bare_film_eV": {"before the top": {"r²SCAN+rVV10": 0.92, "r²SCAN": 1.26, "rev-vdW-DF2": 1.02, "PBE0-D3(BJ)": 0.94}, "top": {"r²SCAN+rVV10": 1.62, "r²SCAN": 1.96, "rev-vdW-DF2": 1.69, "PBE0-D3(BJ)": 1.61}, "products": {"r²SCAN+rVV10": 1.02, "r²SCAN": 1.34, "rev-vdW-DF2": 1.05, "PBE0-D3(BJ)": 1.01}}, "barrier_eV": {"r²SCAN+rVV10": 0.7, "r²SCAN": 0.7, "rev-vdW-DF2": 0.67, "PBE0-D3(BJ)": 0.67}, "r²SCAN+rVV10": {"zero-point_energies_to_add_eV": {"before the top": 0.09, "top": 0.13, "products": 0.16}, "bare_film": {"M's_neighbours_Å": "O 1.61, O 1.63, O 1.64, O 1.65", "X's_neighbours_Å": "Si 1.63, Si 1.63", "angles_at_X_from_M_degrees": [134], "distances_Å": {"M–X": 1.63}, "Bader_charges": {"M": 3.26, "X": -1.63}, "gap_at_Γ_eV": {"r²SCAN+rVV10": 5.45, "PBE0-D3(BJ)": 7.16}}, "before the top": {"distances_Å": {"M–X": 1.64, "M–Y": 2.97, "Y–H": 1.32, "X–H": 2.3}, "Bader_charges": {"M": 3.26, "X": -1.64, "Y": -0.45, "H": 0.43}, "Y's_neighbours_Å": "H 1.32", "gap_at_Γ_eV": {"r²SCAN+rVV10": 5.5, "PBE0-D3(BJ)": 7.2}}, "top": {"distances_Å": {"M–X": 1.84, "M–Y": 2.37, "Y–H": 2.07, "X–H": 1.0}, "Bader_charges": {"M": 3.21, "X": -1.57, "Y": -0.74, "H": 0.7}, "gap_at_Γ_eV": {"r²SCAN+rVV10": 5.04, "PBE0-D3(BJ)": 6.79}}, "products": {"distances_Å": {"M–X": 2.11, "M–Y": 2.09, "Y–H": 2.75, "X–H": 0.98}, "Bader_charges": {"M": 3.19, "X": -1.52, "Y": -0.75, "H": 0.68}, "Y's_neighbours_Å": "Si 2.09", "gap_at_Γ_eV": {"r²SCAN+rVV10": 5.46, "PBE0-D3(BJ)": 7.22}}, "atoms_about_M_at_the_top_Å": "Si(M) 0.00 0.00 0.00; O -1.56 -0.01 -0.44; O 0.86 -0.61 -1.26; O 0.20 1.65 0.20; O(X) 1.07 -0.20 1.48; H(H) 1.21 -1.17 1.63; Cl(Y) -0.36 -2.22 0.76; Si -2.49 -1.19 -1.04; Si 1.25 0.72 2.89; O 3.03 -1.14 -0.04; O -1.68 -2.47 -1.67; O -0.22 1.15 3.43; C 1.92 2.41 2.36; O 1.89 -2.73 2.47; C 1.85 -0.46 4.19; O -2.76 -3.77 1.00; O -1.22 -3.21 3.33; Si 2.10 -2.30 4.02", "rates": {"25 °C": {"log10_prefactor_per_s": 11.8, "log10_rate_once_there_per_s": -0.1, "log10_rate_at_1_bar_per_s": -24.7, "its_range_over_the_methods": [-30.4, -24.5], "free_energy_of_reaction_eV": 1.61}, "400 °C": {"log10_prefactor_per_s": 12.3, "log10_rate_once_there_per_s": 7.0, "log10_rate_at_1_bar_per_s": -8.4, "its_range_over_the_methods": [-10.9, -8.3], "free_energy_of_reaction_eV": 2.2}, "900 °C": {"log10_prefactor_per_s": 12.5, "log10_rate_once_there_per_s": 9.4, "log10_rate_at_1_bar_per_s": -2.7, "its_range_over_the_methods": [-4.2, -2.7], "free_energy_of_reaction_eV": 2.95}}}}, {"cell": 1, "atoms_M_and_X": [39, 77], "chosen_for": "being typical", "outcome": "The path has one saddle.", "over_the_free_gas_and_the_bare_film_eV": {"before the top": {"r²SCAN+rVV10": -0.44, "r²SCAN": -0.15, "rev-vdW-DF2": -0.4, "PBE0-D3(BJ)": -0.43}, "top": {"r²SCAN+rVV10": 1.76, "r²SCAN": 2.07, "rev-vdW-DF2": 1.77, "PBE0-D3(BJ)": 1.73}, "products": {"r²SCAN+rVV10": 1.23, "r²SCAN": 1.52, "rev-vdW-DF2": 1.36, "PBE0-D3(BJ)": 1.14}}, "barrier_eV": {"r²SCAN+rVV10": 2.19, "r²SCAN": 2.22, "rev-vdW-DF2": 2.17, "PBE0-D3(BJ)": 2.17}, "r²SCAN+rVV10": {"zero-point_energies_to_add_eV": {"before the top": 0.05, "top": 0.09, "products": 0.15}, "top's_imaginary_wavenumber_with_the_rest_of_the_film_held_per_cm": 84, "bare_film": {"M's_neighbours_Å": "O 1.62, O 1.63, O 1.66, C 1.88", "X's_neighbours_Å": "Si 1.64, Si 1.66", "angles_at_X_from_M_degrees": [129], "distances_Å": {"M–X": 1.66}, "Bader_charges": {"M": 3.14, "X": -1.63}, "gap_at_Γ_eV": {"r²SCAN+rVV10": 5.45, "PBE0-D3(BJ)": 7.16}}, "before the top": {"distances_Å": {"M–X": 1.65, "M–Y": 4.65, "Y–H": 1.29, "X–H": 3.56}, "Bader_charges": {"M": 3.14, "X": -1.63, "Y": -0.35, "H": 0.36}, "Y's_neighbours_Å": "H 1.29", "gap_at_Γ_eV": {"r²SCAN+rVV10": 5.48, "PBE0-D3(BJ)": 7.19}}, "top": {"distances_Å": {"M–X": 1.89, "M–Y": 2.45, "Y–H": 1.72, "X–H": 1.04}, "Bader_charges": {"M": 3.04, "X": -1.53, "Y": -0.67, "H": 0.63}, "gap_at_Γ_eV": {"r²SCAN+rVV10": 5.01, "PBE0-D3(BJ)": 6.77}}, "products": {"distances_Å": {"M–X": 2.9, "M–Y": 2.04, "Y–H": 3.19, "X–H": 0.97}, "Bader_charges": {"M": 3.08, "X": -1.48, "Y": -0.74, "H": 0.67}, "Y's_neighbours_Å": "Si 2.04", "gap_at_Γ_eV": {"r²SCAN+rVV10": 5.4, "PBE0-D3(BJ)": 7.19}}, "atoms_about_M_at_the_top_Å": "Si(M) 0.00 0.00 0.00; O -1.60 0.19 0.14; O 0.05 -0.58 -1.56; O(X) 0.91 1.50 -0.70; C 0.58 -1.48 1.03; H(H) 0.89 2.07 0.17; Cl(Y) 0.56 1.58 1.78; Si 0.64 -0.15 -3.00; Si 2.38 1.53 -1.50; O 2.94 0.01 1.66; O 2.11 0.53 -2.72; O 3.61 1.14 -0.57; O -1.92 1.80 2.81; Si -1.28 0.88 3.98; O 2.60 3.04 -1.94; O 0.11 1.56 4.53", "rates": {"25 °C": {"log10_prefactor_per_s": 11.0, "log10_rate_once_there_per_s": -26.1, "log10_rate_at_1_bar_per_s": -26.4, "its_range_over_the_methods": [-31.4, -26.0], "free_energy_of_reaction_eV": 1.83}, "400 °C": {"log10_prefactor_per_s": 11.2, "log10_rate_once_there_per_s": -5.3, "log10_rate_at_1_bar_per_s": -8.9, "its_range_over_the_methods": [-11.2, -8.8], "free_energy_of_reaction_eV": 2.42}, "900 °C": {"log10_prefactor_per_s": 11.2, "log10_rate_once_there_per_s": 1.7, "log10_rate_at_1_bar_per_s": -3.0, "its_range_over_the_methods": [-4.3, -2.9], "free_energy_of_reaction_eV": 3.17}}}}, {"cell": 3, "atoms_M_and_X": [24, 88], "chosen_for": "a low top", "outcome": "The path has 2 saddles.", "over_the_free_gas_and_the_bare_film_eV": {"before the top": {"r²SCAN+rVV10": -0.55, "r²SCAN": -0.31, "rev-vdW-DF2": -0.51, "PBE0-D3(BJ)": -0.54}, "top": {"r²SCAN+rVV10": 0.11, "r²SCAN": 0.35, "rev-vdW-DF2": 0.11, "PBE0-D3(BJ)": 0.13}, "products": {"r²SCAN+rVV10": -0.38, "r²SCAN": -0.13, "rev-vdW-DF2": -0.32, "PBE0-D3(BJ)": -0.39}}, "barrier_eV": {"r²SCAN+rVV10": 0.66, "r²SCAN": 0.65, "rev-vdW-DF2": 0.62, "PBE0-D3(BJ)": 0.67}, "r²SCAN+rVV10": {"zero-point_energies_to_add_eV": {"before the top": 0.05, "top": -0.01, "products": 0.14}, "top's_imaginary_wavenumber_with_the_rest_of_the_film_held_per_cm": 640, "each_step's_start,_saddle_and_end_over_the_path's_start,_at_the_search's_settings,_eV": [[0.0, 0.64, 0.18], [0.18, 0.25, 0.17]], "bare_film": {"M's_neighbours_Å": "O 1.63, O 1.65, O 1.65, C 1.89", "X's_neighbours_Å": "Si 1.65, Si 1.69", "angles_at_X_from_M_degrees": [92], "distances_Å": {"M–X": 1.65}, "Bader_charges": {"M": 3.14, "X": -1.6}, "gap_at_Γ_eV": {"r²SCAN+rVV10": 5.06, "PBE0-D3(BJ)": 6.71}}, "before the top": {"distances_Å": {"M–X": 1.66, "M–Y": 4.2, "Y–H": 1.31, "X–H": 1.69}, "Bader_charges": {"M": 3.13, "X": -1.59, "Y": -0.43, "H": 0.4}, "Y's_neighbours_Å": "H 1.31", "gap_at_Γ_eV": {"r²SCAN+rVV10": 5.09, "PBE0-D3(BJ)": 6.78}}, "top": {"distances_Å": {"M–X": 1.74, "M–Y": 2.58, "Y–H": 1.6, "X–H": 1.17}, "Bader_charges": {"M": 3.11, "X": -1.55, "Y": -0.63, "H": 0.58}, "gap_at_Γ_eV": {"r²SCAN+rVV10": 4.99, "PBE0-D3(BJ)": 6.7}}, "products": {"distances_Å": {"M–X": 2.76, "M–Y": 2.06, "Y–H": 2.63, "X–H": 0.96}, "Bader_charges": {"M": 3.04, "X": -1.45, "Y": -0.73, "H": 0.65}, "Y's_neighbours_Å": "Si 2.06", "gap_at_Γ_eV": {"r²SCAN+rVV10": 5.03, "PBE0-D3(BJ)": 6.76}}, "atoms_about_M_at_the_top_Å": "Si(M) 0.00 0.00 0.00; O 0.63 1.36 0.65; O -1.62 -0.29 0.00; O(X) 0.48 -1.67 -0.12; C 0.48 0.11 -1.90; H(H) 0.29 -1.90 1.01; Si 0.31 -1.75 -1.83; Cl(Y) 0.10 -1.05 2.35; Si -2.48 -0.65 -1.35; O 2.86 0.40 -0.60; O 1.69 -2.51 -2.18", "rates": {"25 °C": {"log10_prefactor_per_s": 13.4, "log10_rate_once_there_per_s": 2.2, "log10_rate_at_1_bar_per_s": 2.2, "its_range_over_the_methods": [0.0, 2.9], "free_energy_of_reaction_eV": 0.19}, "400 °C": {"log10_prefactor_per_s": 12.9, "log10_rate_once_there_per_s": 7.9, "log10_rate_at_1_bar_per_s": 5.0, "its_range_over_the_methods": [3.2, 5.0], "free_energy_of_reaction_eV": 0.74}, "900 °C": {"log10_prefactor_per_s": 12.8, "log10_rate_once_there_per_s": 9.9, "log10_rate_at_1_bar_per_s": 5.5, "its_range_over_the_methods": [4.5, 5.5], "free_energy_of_reaction_eV": 1.45}}}}, {"cell": 3, "atoms_M_and_X": [34, 87], "chosen_for": "being typical", "outcome": "The path has one saddle. The barrier counts from another minimum of the molecule's, which lies 0.16 eV under the path's start.", "over_the_free_gas_and_the_bare_film_eV": {"before the top": {"r²SCAN+rVV10": -0.55, "r²SCAN": -0.31, "rev-vdW-DF2": -0.51, "PBE0-D3(BJ)": -0.54}, "top": {"r²SCAN+rVV10": 1.59, "r²SCAN": 1.9, "rev-vdW-DF2": 1.7, "PBE0-D3(BJ)": 1.51}, "products": {"r²SCAN+rVV10": 0.45, "r²SCAN": 0.71, "rev-vdW-DF2": 0.84, "PBE0-D3(BJ)": 0.16}}, "barrier_eV": {"r²SCAN+rVV10": 2.15, "r²SCAN": 2.21, "rev-vdW-DF2": 2.21, "PBE0-D3(BJ)": 2.05}, "r²SCAN+rVV10": {"zero-point_energies_to_add_eV": {"before the top": 0.05, "top": 0.1, "products": 0.17}, "top's_imaginary_wavenumber_with_the_rest_of_the_film_held_per_cm": 94, "bare_film": {"M's_neighbours_Å": "O 1.62, O 1.63, O 1.67, C 1.98", "X's_neighbours_Å": "Si 1.67, Si 1.69", "angles_at_X_from_M_degrees": [131], "distances_Å": {"M–X": 1.67}, "Bader_charges": {"M": 3.09, "X": -1.62}, "gap_at_Γ_eV": {"r²SCAN+rVV10": 5.06, "PBE0-D3(BJ)": 6.71}}, "before the top": {"distances_Å": {"M–X": 1.67, "M–Y": 5.76, "Y–H": 1.31, "X–H": 5.53}, "Bader_charges": {"M": 3.09, "X": -1.62, "Y": -0.42, "H": 0.4}, "Y's_neighbours_Å": "H 1.31", "gap_at_Γ_eV": {"r²SCAN+rVV10": 5.09, "PBE0-D3(BJ)": 6.78}}, "top": {"distances_Å": {"M–X": 1.9, "M–Y": 2.65, "Y–H": 1.75, "X–H": 1.04}, "Bader_charges": {"M": 2.99, "X": -1.54, "Y": -0.66, "H": 0.65}, "gap_at_Γ_eV": {"r²SCAN+rVV10": 4.55, "PBE0-D3(BJ)": 6.21}}, "products": {"distances_Å": {"M–X": 3.82, "M–Y": 2.03, "Y–H": 2.11, "X–H": 0.96}, "Bader_charges": {"M": 3.06, "X": -1.5, "Y": -0.76, "H": 0.68}, "Y's_neighbours_Å": "Si 2.03", "gap_at_Γ_eV": {"r²SCAN+rVV10": 5.08, "PBE0-D3(BJ)": 6.7}}, "atoms_about_M_at_the_top_Å": "Si(M) 0.00 0.00 0.00; O 0.12 0.82 -1.39; O 0.27 -1.55 -0.47; O(X) -1.85 -0.44 0.15; C 1.55 0.62 1.01; H(H) -2.20 0.40 0.65; Cl(Y) -1.38 1.66 1.55; O 0.64 -1.29 2.43; Si 1.50 1.05 -2.26; Si 1.45 2.46 1.03; Si -2.67 -1.90 0.53; O -1.92 2.62 -0.98; C -1.36 -2.78 1.44; O -2.76 -0.54 -2.52; O -1.74 -0.57 3.40; O 0.75 3.03 2.35; O -4.05 1.42 0.20; Si -3.50 2.54 -0.93; Si 0.43 2.28 3.77; O -3.82 -1.71 1.69; C -3.58 -2.63 -0.92; O -1.02 1.89 4.41", "rates": {"25 °C": {"log10_prefactor_per_s": 10.9, "log10_rate_once_there_per_s": -25.4, "log10_rate_at_1_bar_per_s": -25.4, "its_range_over_the_methods": [-28.8, -23.9], "free_energy_of_reaction_eV": 1.06}, "400 °C": {"log10_prefactor_per_s": 11.1, "log10_rate_once_there_per_s": -4.9, "log10_rate_at_1_bar_per_s": -7.9, "its_range_over_the_methods": [-10.2, -7.3], "free_energy_of_reaction_eV": 1.66}, "900 °C": {"log10_prefactor_per_s": 11.2, "log10_rate_once_there_per_s": 2.0, "log10_rate_at_1_bar_per_s": -2.5, "its_range_over_the_methods": [-3.8, -2.1], "free_energy_of_reaction_eV": 2.43}}}}], "run_times": ["r²SCAN+rVV10 relaxation of the film alone, in VASP, 3 runs (116 atoms): 166 to 203 s each on 16 vCPUs (Intel Xeon).", "a search for the reaction's paths with the learned potential PET-MAD and D3(BJ), 3 runs (118 atoms): 4,714 to 6,459 s each on 8 vCPUs (AMD EPYC).", "r²SCAN+rVV10 search for the saddle and its two sides, in VASP, with the learned potential PET-MAD choosing the steps, 6 runs (118 atoms): 1,670 to 3,494 s each on 16 vCPUs (AMD EPYC, Intel Xeon).", "r²SCAN+rVV10 relaxation of the products, in VASP, with the learned potential PET-MAD choosing the steps, 6 runs (118 atoms): 176 to 362 s each on 16 vCPUs (AMD EPYC, Intel Xeon).", "single points in r²SCAN+rVV10, then rev-vdW-DF2, then r²SCAN, then PBE0-D3(BJ), in VASP, 21 runs (2 to 118 atoms): 176 to 1,843 s each on 16 vCPUs (AMD EPYC, Intel Xeon).", "r²SCAN+rVV10 vibrations of the reacting atoms, by finite differences, in VASP, 24 runs (116 to 118 atoms): 667 to 2,502 s each on 16 vCPUs (AMD EPYC, Intel Xeon).", "r²SCAN+rVV10 single points with no spin, opposed spins and as a triplet, in VASP, 12 runs (118 atoms): 540 to 2,862 s each on 16 vCPUs (AMD EPYC, Intel Xeon).", "r²SCAN+rVV10 relaxation of the film once the gas is taken out, in VASP, with the learned potential PET-MAD choosing the steps, 6 runs (116 atoms): 219 to 294 s each on 16 vCPUs (AMD EPYC, Intel Xeon).", "r²SCAN+rVV10 relaxation and vibrations of the free gas, in VASP (2 atoms): 303 s on 16 vCPUs (Intel Xeon)."]}